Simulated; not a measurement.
{"formula": "Ti3Ir2Ge3", "space_group": "P-62m", "property": "orbital make-up of the electronic states", "method": {"name": "r²SCAN, with Löwdin's projections of the states", "program": "our DFT code", "known_error": "In our tests on 61 crystals, our DFT code and VASP agreed within 0.05 eV on a centre and 1 point on a share nine times in ten, but another choice of orbitals often changes a share by 10 to 60% of itself, and typically moves a centre by 0.1 eV, or by 0.3 for an early metal's d and 0.7 for a metal's p."}, "notes": ["Our DFT code projects the states on free atoms' orbitals, made orthogonal by Löwdin's method, and our own script averages over energy, so counts and shares are approximate.", "A shell's centre is the mean energy of the middle 80% of its filled states, over all its element's atoms, and its marks are the means around their 10% and 90% points. Its count includes its share of the bonds, so a formally empty shell has one too.", "Energies are from the Fermi level, and states are counted down to −12 eV, or −17 for Ti 3d, Ge 4s and Ge 4p. A shell may have gaps between its marks, so its centre is a mean and needn't be a level. Weight in a distant band can pull a mark far out, and the centre too.", "Densities of states are of both spins, and are converged to about 5%, except beside narrow peaks and in dips. Those at the Fermi level are averaged over about 0.1 eV, so beside a steep edge they take in its tail.", "The rest of the states lies in shells that aren't named, such as most elements' outer s, or in no orbital, as between the atoms. Most metals' empty p shells aren't projected on, so their neighbours' counts and shares take in part of that weight.", "These states are calculated without spin–orbit coupling, which would split Ir 5d."], "caution": "The crystal's structure or ground state is in some doubt; see the notes after the results.", "values": {"filled_shells": {"Ti 3d": {"electrons_per_atom": 2.9, "centre_eV": -2.29, "lower_mark_eV": -5.8, "upper_mark_eV": -0.4}, "Ir 5d": {"electrons_per_atom": 8.0, "centre_eV": -3.44, "lower_mark_eV": -5.3, "upper_mark_eV": -1.5}, "Ge 4s": {"electrons_per_atom": 1.4, "centre_eV": -9.19, "lower_mark_eV": -11.1, "upper_mark_eV": -3.8}, "Ge 4p": {"electrons_per_atom": 3.0, "centre_eV": -3.65, "lower_mark_eV": -6.9, "upper_mark_eV": -1.1}}, "states_at_the_fermi_level_per_eV_per_atom": 0.41, "mean_states_per_eV_per_atom_in_ranges_from_the_fermi_level": {"−1.5 to 0 eV": 0.57, "−0.3 to 0 eV": 0.38, "0 to 0.3 eV": 0.62, "0 to 1.5 eV": 0.85}, "shares_at_the_fermi_level_percent": {"Ti 3d": 62, "Ir 5d": 16, "Ge 4p": 16, "Ge 4s": 2, "the rest": 4}, "states_at_the_fermi_level_per_eV_per_atom_of_its_element": {"Ti 3d": 0.68, "Ir 5d": 0.27, "Ge 4s": 0.019, "Ge 4p": 0.17}}, "structure": {"cell": {"a": 7.089, "c": 2.917}, "sites": [["Ti", "3f", 0.3448, 0, 0], ["Ir", "2d", "1/3", "2/3", 0.5], ["Ge", "3g", 0.7127, 0, 0.5]], "relaxed_in": "r²SCAN", "starting_structure": "a calculated one from the Alexandria database"}, "ground_state": {"method": "r²SCAN", "program": "our DFT code", "energy_above_hull_meV_per_atom": 67, "magnetic_order": "ferrimagnetic", "kind_of_order_is_decided_in_this_method": false}, "notes_on_the_results": {"notes": ["Within 1.5 eV of the Fermi level the density of states, per eV and atom and averaged over about 0.1 eV, is highest (1.69) at +1.35 eV. Within 1.5 eV of the Fermi level it is lowest (0.31) at +0.45 eV.", "The remaining notes are on the crystal's structure and ground state.", "The magnetic order is undecided, since most of the net moment is that of Ti spins, alone or in chains or layers, on which the other spins' couplings largely cancel, and no order was obtained that differs only in that these alternate. DFT often gives a metal weak moments that the real one lacks, so this one's may not be real."]}, "run_times": {"this_property": ["Our DFT code, r²SCAN single point with density of states (8 atoms, 432 k-points, 2,662-point k-mesh for the density of states, spin-polarised): 81 s on 16 vCPUs (AMD EPYC)."]}}